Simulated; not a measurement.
{"formula": "NdNiB5O10", "space_group": "P2_1/c", "property": "effective masses", "method": {"name": "r²SCAN+U without spin–orbit coupling or phonons, as the bare bands' conductivity masses, averaged over each edge's carriers at 300 K", "program": "Our DFT code and BoltzTraP2 26.3.1"}, "notes": ["A carrier's mass is the harmonic mean over directions.", "The distance to the next band is the least at one k-point, among the states within 0.1 eV of the edge.", "A density-of-states mass is that of one band with both spins which would hold as many carriers.", "Real 4f levels, which are left out, can lie within the gap, and then take the place of a band edge.", "The moments are held in their order, which a real crystal may have lost at 300 K. Another order, even of nearly the same energy, can halve or double a heavy mass.", "Values are capped at 50 mₑ. A heavier mass is only rough, and the interpolation's noise can make it far too light.", "These masses can depend strongly on the U, and with the same U two codes differed by a quarter in one of our tests. Real carriers in such a crystal may hop as small polarons, which are left out.", "Coordinates of k are in the reciprocal axes of the conventional cell.", "The remaining notes are on the crystal's structure and ground state.", "Nd is calculated as trivalent, with its 4f electrons held in the core, so their moment and levels are left out. Its PAW file is pslibrary's, regenerated with an added f projector that was set by agreement with VASP.", "In our tests on oxides of divalent Mn or Ni, the gap in r²SCAN with a U was mostly too narrow, by up to 1.8 eV.", "r²SCAN+U can choose the wrong magnetic order, or give one to a crystal that really has none."], "caution": "Some of these results are doubtful; see the notes after them.", "structure": {"cell": {"a": 8.628, "b": 7.585, "c": 12.453, "beta": 130.37}, "sites": [["Nd", "4e", 0.0552, 0.181, 0.2352], ["Ni", "4e", 0.4748, 0.5882, 0.8723], ["B", "4e", 0.0907, 0.6752, 0.6078], ["B", "4e", 0.157, 0.5982, 1.0001], ["B", "4e", 0.2753, 0.0344, 0.0548], ["B", "4e", 0.348, 0.5785, 0.2603], ["B", "4e", 0.4819, 0.1871, 0.913], ["O", "4e", 0.0291, 0.7241, 0.987], ["O", "4e", 0.0912, 0.1074, 0.9183], ["O", "4e", 0.1195, 0.5493, 0.8822], ["O", "4e", 0.2014, 0.7108, 0.2335], ["O", "4e", 0.2333, 0.5264, 0.6481], ["O", "4e", 0.3183, 0.5364, 0.1306], ["O", "4e", 0.3202, 0.0879, 0.8055], ["O", "4e", 0.3252, 0.624, 0.5098], ["O", "4e", 0.4286, 0.1515, 0.4308], ["O", "4e", 0.4494, 0.1534, 0.1339]], "relaxed_in": "r²SCAN+U (U = 2.4 eV on Ni)", "starting_structure": "a measured one from the Crystallography Open Database"}, "values": {"electron_mass_mₑ": "over 50", "electron_masses_by_direction_mₑ": {"along b": 36, "at 6° from [10−1]": "over 50", "at 20° from [101]": "over 50"}, "electron_density_of_states_mass_mₑ": 15, "effective_density_of_conduction_states_at_300_K_per_cm3": 1.5e+21, "conduction_bottom_at": "near k = (0.13, 0, 0.33)", "distance_to_the_next_conduction_band_of_its_spin_eV": 0.0, "distance_to_the_conduction_bottom_of_the_other_spin_eV": 2.41, "hole_mass_mₑ": 10, "hole_masses_by_direction_mₑ": {"along b": 5.8, "at 7° from the normal to the ab plane": 13, "at 7° from a": 22}, "hole_density_of_states_mass_mₑ": 9.2, "effective_density_of_valence_states_at_300_K_per_cm3": 7e+20, "valence_top_at": "near k = (0.16, 0.32, −0.2)", "distance_to_the_next_valence_band_of_its_spin_eV": 0.0, "distance_to_the_valence_top_of_the_other_spin_eV": 0.15}, "ground_state": {"method": "r²SCAN+U", "program": "our DFT code", "energy_above_hull_meV_per_atom": 0, "magnetic_order_without_4f_moments": "ferromagnetic", "kind_of_order_is_decided_in_this_method": false}, "notes_on_the_results": {"notes": ["Electrons, whose edge lies at a point near k = (0.13, 0, 0.33): 36.5 mₑ along b, 62 at 6° from [10−1] and 160 at 20° from [101], with a harmonic mean of 60. Their density-of-states mass, that of one band with both spins which would hold as many carriers as all their valleys do, is 15.4 mₑ. At the edge's own wavevector, the next band of its spin lies 0.01 eV higher. Among the states within 0.1 eV of the edge, that vertical distance falls to zero. The other spin's edge lies about 2.41 eV higher.", "The remaining notes are on the crystal's structure and ground state.", "The magnetic order is undecided, since the lowest states are too close to rank with confidence."], "on_the_method": {"known_error": "We have no test on magnets or on bands as narrow as its electrons' and holes', whose masses depend strongly on the functional and the U, and whose real carriers often hop as small polarons."}}, "run_times": {"this_property": ["Our DFT code, r²SCAN+U single point with band energies, 9 runs (68 atoms, 75 k-points, spin-polarised): from 44 s (bands at 2 k-points) to 3.8 min (bands at 160 k-points) on 16 vCPUs (AMD EPYC), summing to 23 min.", "BoltzTraP2, band interpolation and Boltzmann transport (68 atoms, 29 bands, 329 irreducible k-points): 7 s on 4 vCPUs (AMD EPYC).", "Together these used 6.2 vCPU-hours."]}}